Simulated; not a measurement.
{"material": "amorphous Co₈₃Nb₆Ta₆Zr₅", "nominal_atomic_percent": {"Co": 83.0, "Nb": 6.0, "Ta": 6.0, "Zr": 5.0}, "how_its_cells_were_made": "The learned potential PET-OMat-S 1.0 cooled 4 melts of about 100 atoms (starting temperature 1600 to 1900 K) at 13 to 39 K/ps, with its pressure corrected to DFT's, to 45% of their starting temperature, and then to 300 K in a few ps. VASP, in r²SCAN at one k-point, with collinear spin from a ferromagnetic start, then relaxed each glass's atoms and volume at 0 K. So fast a quench leaves more disorder than a real glass has, and the composition may really crystallise or unmix.", "cell": "Number 3 of 4. One cell's values scatter about the glass's.", "atoms_in_the_cell": {"Co": 82, "Nb": 6, "Ta": 6, "Zr": 5}, "structure": {"method": "A learned potential's quench, relaxed in r²SCAN by VASP.", "cubic_cell_side_angstrom": 10.658, "positions_angstrom": {"Co": [[0.33, 9.26, 8.46], [3.53, 1.48, 9.74], [5.3, 10.48, 10.57], [1.67, 6.69, 4.83], [3.72, 1.72, 7.43], [9.23, 4.53, 8.13], [1.34, 3.8, 4.54], [0.28, 10.09, 6.19], [10.04, 3.08, 3.55], [5.72, 2.9, 6.71], [7.66, 3.05, 4.66], [7.84, 10.62, 10.41], [9.16, 7.2, 0.84], [1.62, 8.99, 4.63], [4.45, 10.14, 8.05], [3.2, 7.63, 3.31], [2.21, 3.08, 8.6], [3.54, 4.04, 6.88], [6.46, 9.77, 6.72], [3.26, 5.06, 4.78], [0.55, 4.25, 9.64], [3.84, 3.28, 2.63], [7.12, 1.11, 5.73], [0.66, 6.04, 0.42], [3.42, 10.54, 3.85], [2.71, 3.45, 0.38], [1.35, 2.24, 6.34], [2.62, 8.84, 7.42], [9.7, 5.48, 2.21], [5.43, 3.92, 4.69], [8.47, 9.83, 5.36], [0.36, 7.58, 2.62], [10.13, 10.01, 3.77], [7.12, 1.56, 1.07], [5.84, 7.63, 3.25], [3.29, 1.05, 1.49], [5.12, 7.67, 7.71], [8.14, 2.66, 7.16], [4.95, 5.49, 3.05], [6.23, 3.37, 2.55], [9.09, 8.4, 7.24], [6.7, 9.12, 8.81], [1.05, 1.03, 4.28], [10.47, 2.54, 8.02], [7.05, 5.75, 1.5], [1.16, 1.78, 10.5], [6.25, 9.82, 4.24], [6.78, 3.75, 0.15], [10.39, 5.63, 4.36], [1.85, 7.34, 9.07], [7.36, 4.83, 6.38], [5.01, 2.25, 0.69], [6.78, 9.96, 1.92], [0.12, 3.64, 1.17], [2.59, 0.08, 6.14], [0.78, 7.58, 6.81], [5.35, 5.36, 7.51], [5.14, 6.24, 5.34], [7.05, 4.16, 8.65], [8.9, 8.73, 9.65], [8.83, 5.01, 10.57], [10.03, 7.94, 4.98], [9.28, 9.65, 1.41], [4.75, 4.6, 0.86], [9.32, 6.17, 6.4], [9.71, 3.82, 5.8], [8.45, 3.47, 1.94], [0.37, 8.44, 0.15], [4.92, 0.59, 5.73], [1.4, 0.72, 8.2], [7.57, 6.7, 8.42], [5.38, 1.2, 3.1], [9.65, 1.47, 5.44], [2.45, 7.63, 0.87], [5.79, 5.9, 9.8], [10.02, 1.34, 1.68], [1.6, 2.38, 2.45], [10.37, 0.05, 10.19], [4.72, 3.55, 9.18], [4.47, 8.16, 9.87], [3.12, 6.55, 6.92], [4.56, 6.84, 1.17]], "Nb": [[6.81, 8.04, 0.44], [8.3, 8.12, 3.13], [7.15, 7.57, 5.89], [1.07, 4.97, 7.0], [7.64, 5.47, 3.9], [3.4, 2.27, 4.78]], "Ta": [[9.06, 2.49, 10.13], [8.14, 0.9, 3.31], [10.15, 6.69, 8.96], [4.28, 8.68, 5.43], [4.4, 9.36, 1.93], [3.24, 5.53, 9.44]], "Zr": [[6.24, 1.41, 8.81], [1.33, 10.1, 2.06], [2.55, 9.82, 9.99], [8.95, 0.27, 7.85], [2.13, 5.34, 2.33]]}}, "density": {"method": "The volume that VASP's r²SCAN gave after the learned potential's quench.", "known_error": "Against 31 measured amorphous metals it was 3% high on average, and its root-mean-square error in a change was 9%.", "g_per_cm3": 9.51}}